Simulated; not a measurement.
{"formula": "RbNd2CuS4", "space_group": "Cmcm", "property": "dielectric response", "method": {"name": "r²SCAN perturbation theory, at 0 K", "program": "our DFT code", "known_error": "In our tests against measurements, in r²SCAN, electronic permittivities over 5, in transition metals' compounds, were typically 16% too high (12 crystals), and static ones under 20 in those compounds were 13% off (10, mostly measured at room temperature), but no tested crystal had 4f in the core without being an oxide."}, "notes": ["In our tests on crystals that have gaps under 1.5 eV and no Pb or Bi, the electronic permittivity was up to 40% off.", "Our six compounds of Cu had electronic permittivities 15 to 38% too high.", "The indices and the reflectance, at normal incidence, hold well below the gap and above the vibrations, and the polarisability is by Clausius and Mossotti's relation. A single permittivity is a mean over directions, and the single index and the reflectance follow from the mean electronic permittivity. The principal indices are listed lowest first, and the birefringence is their spread.", "Tensors have x along a and y in the plane of a and b, and a Born tensor is that of the atom at its site's listed position, with a row for each direction of the field. An element's sites are numbered in the structure's order.", "The listed frequencies are harmonic, at Γ and transverse, with each degenerate set given once. Stability away from Γ wasn't calculated.", "The remaining notes are on the crystal's structure and ground state.", "Nd is calculated as trivalent, with its 4f electrons held in the core, so their moment and levels are left out. Its PAW file is pslibrary's, regenerated with an added f projector that was set by agreement with VASP.", "r²SCAN puts Cu's and Ag's filled d levels too high, so such a compound's gap is typically 0.6 to 1.1 eV too narrow, and can close."], "caution": "Some of these results are doubtful; see the notes after them.", "values": {"static_permittivity": 14.1, "electronic_permittivity": 5.89, "ionic_permittivity": 8.25, "refractive_index": 2.43, "principal_refractive_indices": [2.283, 2.458, 2.531], "birefringence": 0.248, "reflectance_below_the_gap": 0.173, "electronic_polarisability_Å3_per_formula_unit": 30.0, "static_permittivity_tensor": [[15.5, 0, 0], [0, 11.5, 0], [0, 0, 15.4]], "electronic_permittivity_tensor": [[6.04, 0, 0], [0, 5.21, 0], [0, 0, 6.41]], "born_charges_e": [{"site": "Rb", "mean": 1.26, "tensor": [[1.09, 0, 0], [0, 1.54, 0], [0, 0, 1.15]]}, {"site": "Nd", "mean": 4.14, "tensor": [[4.4, 0, 0], [0, 3.54, -0.01], [0, 0.32, 4.47]]}, {"site": "Cu", "mean": 0.36, "tensor": [[0.59, 0, 0], [0, 0.38, 0], [0, 0, 0.13]]}, {"site": "S1", "mean": -2.86, "tensor": [[-3.64, 0, 0], [0, -3.21, 0.94], [0, 0.88, -1.75]]}, {"site": "S2", "mean": -2.25, "tensor": [[-1.75, 0, 0], [0, -1.41, 0], [0, 0, -3.59]]}, {"site": "S3", "mean": -2.39, "tensor": [[-2.54, 0, 0], [0, -2.19, 0.36], [0, 0.58, -2.44]]}], "infrared_active_frequencies_cm-1": [39, 71, 76, 82, 85, 95, 109, 118, 121, 130, 178, 205, 208, 210, 228, 233, 243, 252, 263, 315, 321], "permittivity_that_each_adds": [0.34, 0.14, 0.39, 0.0, 0.07, 0.18, 0.15, 0.07, 0.59, 0.21, 2.95, 0.03, 1.3, 0.51, 0.04, 0.8, 0.17, 0.28, 0.0, 0.01, 0.01], "other_optical_frequencies_cm-1": [47, 56, 68, 68, 77, 77, 84, 89, 102, 115, 122, 134, 138, 180, 200, 220, 220, 223, 230, 236, 250, 280, 295, 316], "highest_polar_longitudinal_frequency_cm-1": 327}, "structure": {"cell": {"a": 4.088, "b": 14.112, "c": 14.05}, "sites": [["Rb", "4c", 0, 0.1054, 0.25], ["Nd", "8f", 0, 0.3653, 0.0612], ["Cu", "4c", 0, 0.8347, 0.25], ["S", "4a", 0, 0, 0], ["S", "4c", 0, 0.4234, 0.25], ["S", "8f", 0, 0.2606, 0.6135]], "relaxed_in": "r²SCAN", "starting_structure": "a measured one from the Crystallography Open Database"}, "ground_state": {"method": "r²SCAN", "program": "our DFT code", "energy_above_hull_meV_per_atom": 0, "magnetic_order_without_4f_moments": "none"}, "notes_on_the_results": {"notes": ["The least direct gap is only 1.18 eV in r²SCAN, whose gaps are usually too narrow, so the electronic permittivity and the figures that grow with it may be too large. In our tests r²SCAN's ε∞ was 7% above measurement in GaAs, but 29% in Cu₂O, whose band edge has d states.", "Of the 8.25 that the ions add to the mean permittivity, 2.95 comes from the vibration at 178 cm⁻¹ (kinetic energy 80% S and 17% Nd), 1.30 from that at 208 cm⁻¹ (76% S, 12% Nd and 12% Cu) and 0.80 from that at 233 cm⁻¹ (84% S). The lowest vibration that adds 0.1 or more is at 39 cm⁻¹ (60% Nd, 23% S and 15% Rb), and adds 0.34. The polar vibrations' mean frequency, weighted by what each adds and taken over inverse squares, is 119 cm⁻¹.", "The lowest optical vibration's kinetic energy is 60% Nd, 23% S and 15% Rb, and the highest one's 98% S.", "The structure's symmetry forbids piezoelectricity."]}, "run_times": {"this_property": ["Our DFT code, r²SCAN DFPT Γ-point phonons, permittivity and Born charges with their ground state (16 atoms, 80 k-points, 320-point k-mesh for the field's response in a reduced basis): 20 min on 16 vCPUs (Intel Xeon)."]}}